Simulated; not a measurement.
{"formula": "Eu2O2(SO4)", "space_group": "C2/c", "property": "sound speeds, the Debye temperature, and rough estimates of the thermal conductivity", "method": {"name": "Christoffel's equation for sound, starting from the crystal as relaxed in vdW-DF3-opt2", "program": "VASP 6.6.1", "in_general": "The elastic constants, from strained cells in the ground state's own method, give the speeds and the Debye temperature. Cahill's model gives the conductivity of a glass, and Slack's formula a rough one for the crystal, with no scattering calculated and the anharmonicity guessed from Poisson's ratio. In our test on 51 measured crystals, with r²SCAN's elastic constants, Slack's was typically off by a factor of 2.6, either way. The ground state's own program gives the stresses. Our own scripts fit the elastic constants to them, and apply the published formulas.", "caveats": ["The ground state's runs didn't search the filling of the open d or f shell, so a state of lower energy, perhaps with a gap, may have been missed."]}, "values": {"longitudinal_sound_speed_of_a_polycrystal_in_km/s": null, "shear_sound_speed_of_a_polycrystal_in_km/s": null, "Debye_mean_of_the_sound_speeds_in_km/s": null, "highest_sound_speed_in_any_direction_in_km/s": null, "lowest_sound_speed_in_any_direction_in_km/s": null, "acoustic_impedance_of_a_polycrystal_in_MRayl": null, "Debye_temperature_from_the_elastic_constants_in_K": null, "least_lattice_thermal_conductivity_at_300_K_by_Cahill's_model_in_W/(m_K)": null, "lattice_thermal_conductivity_at_300_K_by_Slack's_formula_in_W/(m_K)": null}, "structure": {"cell": {"a": 13.643, "b": 4.216, "c": 8.17, "beta": 107.78}, "sites": [["Eu", "8f", 0.1695, 0.0096, 0.0843], ["S", "4e", 0, 0.4462, 0.25], ["O", "8f", 0.001, 0.2367, 0.3987], ["O", "8f", 0.0945, 0.3558, 0.7966], ["O", "8f", 0.2448, 0.4811, 0.6224]], "relaxed_in": "vdW-DF3-opt2", "starting_structure": "a measured one from the Crystallography Open Database"}, "notes_on_the_results": {"notes": ["Sound, from the elastic constants by VASP's vdW-DF3-opt2: not settled, since a strained cell's calculation failed."]}, "run_times": {"this_calculation": ["The learned potential PET-OMat, finite-difference Hessian to precondition DFT's relaxation, 5 runs (18 atoms): 9 to 11 s each on 4 vCPUs (AMD EPYC), summing to 51 s.", "VASP, vdW-DF3-opt2 relaxation in a fixed cell for the elastic constants, 4 runs (18 atoms, 1,008 k-points, spin-polarised): from 2.6 h (4 steps) to 3.4 h (3 steps) on 32 vCPUs, summing to 12 h.", "VASP, vdW-DF3-opt2 relaxation in a fixed cell for the elastic constants, unfinished (18 atoms, 1,008 k-points, spin-polarised): 5.0 h on 32 vCPUs (Intel Xeon).", "Together these used 536 vCPU-hours."]}}